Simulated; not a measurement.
{"formula": "Sc5Hf3N8", "space_group": "R-3m", "property": "relaxed structure and formation energy", "method": {"name": "r²SCAN", "program": "dft", "known_error": "On compounds other than oxides and halides in our tests, it missed measured formation enthalpies by 0.06 eV per atom and volumes by 1.6% on average. Its competing phases and elements may have used any of our builds. Put on one zero, their energies agreed within 0.13 meV per atom in nine of ten, but about one magnetic run in fifty ended in another state."}, "notes": ["A learned potential took the relaxation's first steps, and DFT finished it. No distortion of lower symmetry was looked for, except any that an order of spins or orbitals brings, so the crystal may be unstable against one.", "The values with spin–orbit coupling rest on a further run, with no atom moved. All the others leave it out.", "The hull is built from a list of measured and predicted phases of these elements, in the same method. Most of those were relaxed by a learned potential and then loosely by DFT, which in a few left the potential's cell as it was.", "In our tests the cohesive energies of 22 transition metals missed by 0.4 eV per atom on average, and a compound carries its elements' errors in proportion.", "The states at the Fermi level are averaged over about 0.1 eV.", "A label such as Sc1 counts that element's sites, in the structure's order.", "The formation energy is relative to hcp Sc (ferromagnetic in r²SCAN, unlike the real metal; the moments lower that metal by about 40 meV per Sc atom), hcp Hf and N₂ molecules.", "Our list of phases has no other structure of this formula, so none was compared."], "values": {"formation_energy_eV_per_atom": -2.153, "energy_above_hull_meV_per_atom": 0, "cohesive_energy_eV_per_atom": 7.0, "band_gap_eV": 0.0, "states_at_fermi_level_per_eV_per_atom": 0.2, "unenhanced_sommerfeld_coefficient_mJ_per_K2_per_mol_of_atoms": 0.47, "density_g_per_cm3": 7.92, "volume_Å3_per_atom": 11.43, "magnetic_order": "none", "formation_energy_with_spin_orbit_eV_per_atom": -2.152, "band_gap_with_spin_orbit_eV": 0.0, "states_at_fermi_level_with_spin_orbit_per_eV_per_atom": 0.2, "dimensions_of_bonding": 3, "is_polar": false, "nearest_neighbours_Å": {"Hf–N": 2.23, "Sc–N": 2.25}, "neighbours": {"Sc1": "6 N at 2.25 Å, 6 Hf at 3.19 Å and 6 Sc at 3.19 Å [ScN₆ octahedron]", "Sc2": "6 N at 2.25 Å, 6 Sc at 3.19 Å and 6 Hf at 3.19 Å [ScN₆ octahedron]", "Sc3": "6 N at 2.27 Å, 8 Sc at 3.19 Å and 4 Hf at 3.19 Å [ScN₆ octahedron]", "Hf": "6 N (4 at 2.23 and 2 at 2.24 Å), 8 Sc at 3.19 Å and 4 Hf at 3.19 Å [HfN₆ octahedron]", "N1": "3 Hf at 2.24 Å and 3 Sc at 2.27 Å", "N2": "2 Hf at 2.23 Å and 4 Sc (2 at 2.25 and 2 at 2.27 Å)"}, "lowest_mixture_of_other_formulas": [{"formula": "ScHfN2", "space_group": "R-3m", "share_of_atoms": 0.5, "formation_energy_eV_per_atom": -2.111, "structure_is_from": "Alexandria"}, {"formula": "Sc3HfN4", "space_group": "Cmmm", "share_of_atoms": 0.5, "formation_energy_eV_per_atom": -2.183, "structure_is_from": "Alexandria"}], "energy_above_that_mixture_meV_per_atom": -7}, "structure": {"cell": {"a": 6.371, "c": 15.608}, "sites": [["Sc", "3a", 0, 0, 0], ["Sc", "3b", 0, 0, 0.5], ["Sc", "9d", 0.5, 0, 0.5], ["Hf", "9e", 0.5, 0, 0], ["N", "6c", 0, 0, 0.2516], ["N", "18h", 0.1652, 0.8348, 0.5848]], "relaxed_in": "r²SCAN", "before_relaxation": {"source": "a calculated one from the Alexandria database", "space_group": "R-3m", "cell": {"a": 6.395, "c": 15.668}, "sites": [["Sc", "3a", 0, 0, 0], ["Sc", "3b", 0, 0, 0.5], ["Sc", "9d", 0.5, 0, 0.5], ["Hf", "9e", 0.5, 0, 0], ["N", "6c", 0, 0, 0.2518], ["N", "18h", 0.1651, 0.8349, 0.5849]]}}, "notes_on_the_results": {"notes": ["Through their 6 N, Sc1 and Sc2 each share edges with 6 Sc and 6 Hf, and corners with 6 Sc (Sc–N–Sc 179°). Through its 6 N, Sc3 shares edges with 8 Sc and 4 Hf, and corners with 6 Hf. Through its 6 N, Hf shares edges with 8 Sc and 4 Hf, and corners with 6 Sc.", "The relaxed crystal is itself among the listed phases, one from Alexandria.", "No lower state came from starting with parallel spins."]}, "run_times": {"relaxation_and_ground_state": ["The learned potential PET-MAD, first guess at the structure, which DFT may not use (16 atoms): 18 s on 4 vCPUs (AMD EPYC).", "r²SCAN single point, 4 runs (16 atoms): from 9 s (6×6×6 k-mesh, light settings) to 15 s (6×6×6 k-mesh, spin-polarised, light settings) on 4 vCPUs (AMD EPYC), summing to 51 s.", "r²SCAN single point (16 atoms, 8×8×8 k-mesh): 10 s on 16 vCPUs (AMD EPYC).", "r²SCAN relaxation (16 atoms, 6×6×6 k-mesh, 4 steps): 8 s on 16 vCPUs (AMD EPYC).", "r²SCAN single point with band energies (16 atoms, 6×6×6 k-mesh, bands at 162 k-points): 14 s on 16 vCPUs (AMD EPYC).", "r²SCAN single point with density of states (16 atoms, 5×5×5 k-mesh, 10×10×10 k-mesh for the density of states): 8 s on 16 vCPUs (AMD EPYC).", "r²SCAN+SOC single point with density of states (16 atoms, 5×5×5 k-mesh, 10×10×10 k-mesh for the density of states): 29 s on 16 vCPUs (AMD EPYC).", "Together these used 23 vCPU-minutes."]}}